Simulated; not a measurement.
{"formula": "C5H9Cl2N3", "space_group": "P2_1/c", "property": "band gap", "method": {"name": "HSE06, without phonons or spin–orbit coupling, but for the values that name the coupling", "program": "dft", "known_error": "In our tests on crystals of molecules or rare-gas atoms, HSE06's gap was 2 to 4.6 eV narrower than our G₀W₀'s and 3.8 narrower than one measured band gap, though 0.3 above one edge of absorption."}, "values": {"band_gap_eV": 4.15, "gap_type": "direct", "valence_top_at": "Γ", "conduction_bottom_at": "Γ", "least_direct_gap_eV": 4.15, "band_gap_with_spin_orbit_eV": 4.15}, "structure": {"cell": {"a": 7.164, "b": 8.573, "c": 13.986, "beta": 116.74}, "sites": [["C", "4e", -0.0006, 0.2134, 0.1014], ["C", "4e", 0.0558, 0.0216, 0.6602], ["C", "4e", 0.1206, 0.3229, 0.1757], ["C", "4e", 0.1871, 0.7562, 0.4868], ["C", "4e", 0.246, 0.5904, 0.9978], ["H", "4e", 0.0495, 0.0927, 0.1128], ["H", "4e", 0.1386, 0.7117, 0.2018], ["H", "4e", 0.1755, 0.132, 0.4364], ["H", "4e", 0.2628, 0.2114, 0.7446], ["H", "4e", 0.2832, 0.6706, 0.5448], ["H", "4e", 0.3409, -0.0008, 0.8717], ["H", "4e", 0.3873, 0.5443, 0.0628], ["H", "4e", 0.4141, 0.6792, 0.3463], ["H", "4e", 0.4614, 0.5208, 0.2886], ["N", "4e", 0.1238, 0.0162, 0.4261], ["N", "4e", 0.1563, 0.5982, 0.2271], ["N", "4e", 0.3552, 0.5714, 0.3134], ["Cl", "4e", 0.2742, 0.1483, 0.9629], ["Cl", "4e", 0.3516, 0.5725, 0.7677]], "relaxed_in": "r²SCAN+rVV10", "starting_structure": "a measured one from the Crystallography Open Database"}, "ground_state": {"method": "r²SCAN+rVV10", "program": "dft", "energy_above_hull_meV_per_atom": 229, "band_gap_eV": 3.3, "magnetic_order": "none"}, "notes_on_the_results": {"notes": ["Spin–orbit coupling doesn't change the gap in r²SCAN on this structure, and so is taken not to change HSE06's.", "The remaining notes are on the crystal's structure and ground state.", "Another structure of this formula, a measured one (COD 2220627) in space group P2_1/c too, made of separate Cl and C₅H₉N₃ groups whose atoms are bonded differently, lies 76 meV per atom below the crystal."]}, "run_times": {"this_property": ["HSE06 single point with band energies (76 atoms, 8 k-points, bands at 4 k-points): 47 s on 32 vCPUs (Intel Xeon).", "r²SCAN single point, 2 runs (76 atoms): 11 s (75 k-points) and 14 s (18 k-points) on 16 vCPUs.", "r²SCAN single point with band energies, 2 runs (76 atoms, 18 k-points): 17 s (bands at 55 k-points) and 27 s (bands at 13 k-points) on 16 vCPUs.", "r²SCAN+SOC single point with band energies (76 atoms, 18 k-points, with a search for the band edges over many further k-points): 22 s on 16 vCPUs (AMD EPYC).", "Together these used 49 vCPU-minutes.", "Of these, the runs added for a study of the band edges with spin–orbit coupling (methods run: r²SCAN, r²SCAN+SOC) used 24 vCPU-minutes.", "A calculation may also rest on runs that weren't added for it."]}}